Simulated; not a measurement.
{"material": "amorphous SiO₂/largely crystalline HfO₂ with an oxide layer of 50% Al and 50% Sc", "family": "dipole layers between amorphous silica and largely crystalline hafnia", "design": {"dopant": "Sc", "codopant": "Al", "share": 50}, "added_cations_1e14_per_cm2": {"Al": 3.63, "Sc": 3.63}, "method": "Learned potentials made this structure. NEP89 quenched the two films, and PET-MAD relaxed them, and then, with every mass set to 25 u, melted the middle of the stack at 5000 K, held it at 3200 K for 4.5 ps, cooled it to 1400 K in 9 ps and then to 100 K, and relaxed it. r²SCAN at 500 eV (PAW, Γ point, dipole correction) then relaxed it for up to 12 steps, towards 0.12 eV/Å. Atoms tagged 0 stayed where the potentials put them, and those tagged 2 moved as one body. The undoped stacks' and crystalline oxides' values were calculated beforehand in the DFT code, with the same PAW files. A threshold shift is the vacuum step of a blank, which is the same stack with a layer of HfO₂, less this stack's.", "check_against_measurements": "This method missed its check: for six elements, differences between mean shifts were 0.32 V off, where 0.25 was allowed and predicting no change gives 0.44. That supports a large change's direction, and not its size. The other quantities are unchecked. Measured with Al alone, in other stacks: +40 mV for each 10¹⁴/cm² (Suarez-Segovia et al., IEEE Electron Device Letters), and +0.12 V for 0.56 nm of its oxide (Zheng et al., IEEE Transactions on Electron Devices, 2022). Measured with Sc alone, in other stacks: −0.05 V for a whole film of its oxide, with fixed charge taken out (Adachi et al., ECS Transactions 11(4), 157, 2007).", "limits": "There is no silicon channel, gate metal or fixed charge, and the layer was put at the interface by hand. The potentials have no explicit long-range electrostatics. PET-MAD's energies favour large dipoles more than r²SCAN's do, so it probably exaggerates differences between layers. The slab's free faces can set its gap. The melt's height is fixed by an assumed volume for each oxide, which the added thickness mostly repeats.", "note": "This is one small glass. Its step scatters from glass to glass by 0.6 to 1.2 V, depending on the layer, so only the mean of many is a prediction. A state's shares are as the DFT code divides it among the atoms, and another division would give other shares.", "zero_of_the_shifts": "The blank only adds HfO₂ to HfO₂, which should shift nothing, yet its vacuum step lies 0.26 ± 0.05 V from that of the stack with no layer, for an unknown cause. So the zero of these shifts is unsure by about that much, and those from the blank were mostly more negative than the measured ones. This layer's mean shift is negative from the blank and positive from the stack with no layer, so the calculation doesn't show which way it moves a threshold.", "threshold_shift_of_all_cells_V": {"mean": -0.108, "standard_error": 0.071, "cells": 127, "mean_from_the_stack_with_no_layer": 0.156}, "r2SCAN": {"vacuum_step_hafnia_less_silica_eV": -0.772, "slab_gap_eV": 4.435, "highest_filled_state_shares": {"O": 0.95, "Si": 0.0, "Hf": 0.04, "Al": 0.01, "Sc": 0.0}, "lowest_empty_state_shares": {"O": 0.4, "Si": 0.01, "Hf": 0.58, "Al": 0.01, "Sc": 0.01}, "threshold_shift_V": -1.231, "largest_force_left_eV_per_angstrom": 0.106, "dopants": {"Al": {"effective_coordination_number": 4.16, "oxygen_bond_angstrom": 1.803, "share_of_its_oxygens_on_Si": 0.25, "share_of_its_oxygens_on_Hf": 0.81}, "Sc": {"effective_coordination_number": 4.76, "oxygen_bond_angstrom": 2.055, "share_of_its_oxygens_on_Si": 0.47, "share_of_its_oxygens_on_Hf": 0.65}}, "Si_O_Si_bridges": 41, "oxygens_on_one_Si": 14, "O_O_bonds": 0}, "structure_from_the_learned_potentials": {"cell_angstrom": [10.5, 10.5, 29.0], "elements": "O O Si O Si Si Si O O O O Si O O O O O O O Si O Si O Si O Si Si O O Si O Si O O O O O Si O O Si O Si Si O O Si O O O O Si Si O O O Si O Si O O O O O O O O Si O Si Si O Hf O O Hf O Hf O O Hf O Hf O O O O O Hf Hf O O Hf O O O O Hf O O Hf O O O O O O O Hf Hf O O O O Hf O Hf O Hf Hf O O Hf Hf Hf O O Hf O O Hf O Hf O O O O Hf O Hf O O O O O O Al Al O O Sc O Al O O Al Sc Sc O O O Sc O O", "tags": "01110001101101101001010101101101101111000100010111111011000110001001110122111111122221211221121121211211112212212122222112221121222221112211212111111111111111111111", "positions_angstrom": [[1.367, 3.552, 9.044], [1.295, 4.696, 11.425], [6.837, 4.952, 9.532], [4.586, 4.422, 12.006], [2.68, 0.043, 7.249], [1.785, 3.06, 7.548], [7.221, 2.867, 5.933], [4.578, 9.775, 12.91], [8.81, 8.663, 10.813], [1.906, 1.447, 7.481], [6.772, 10.271, 11.625], [4.078, 8.308, 12.284], [5.672, 4.278, 8.636], [9.81, 7.104, 16.037], [5.108, 7.099, 12.587], [3.459, 10.0, 8.595], [1.832, 0.758, 14.44], [0.466, 3.497, 6.622], [2.461, 7.602, 8.574], [2.088, 2.381, 14.636], [6.526, 1.433, 5.531], [9.594, 8.044, 17.311], [8.234, 2.994, 7.285], [7.906, 9.996, 10.481], [9.153, 5.465, 6.555], [5.565, 5.682, 11.992], [10.187, 0.886, 11.62], [6.089, 9.77, 6.765], [8.969, 0.72, 10.558], [5.698, 0.48, 12.615], [8.081, 5.749, 8.873], [10.452, 8.676, 10.788], [2.922, 2.766, 13.272], [5.876, 3.805, 6.146], [4.362, 0.102, 16.14], [0.45, 7.223, 11.297], [6.062, 6.014, 10.497], [1.534, 3.314, 10.609], [10.291, 7.312, 7.868], [7.688, 7.738, 7.343], [4.943, 3.433, 7.456], [9.795, 0.956, 13.155], [8.811, 6.591, 7.676], [9.366, 3.856, 6.403], [3.839, 0.305, 6.101], [3.829, 8.451, 10.714], [5.399, 0.698, 6.498], [3.062, 2.822, 10.707], [9.321, 5.24, 11.942], [8.273, 2.874, 12.865], [2.73, 8.101, 13.094], [0.327, 5.798, 12.133], [8.105, 4.177, 12.031], [5.242, 8.067, 8.555], [7.491, 3.878, 10.56], [0.653, 3.2, 14.798], [3.756, 8.474, 9.127], [8.5, 3.417, 5.013], [6.584, 8.789, 7.933], [5.043, 1.765, 11.907], [0.698, 6.01, 13.718], [1.533, 9.385, 6.952], [3.312, 3.668, 7.246], [7.314, 9.8, 8.982], [6.417, 1.213, 16.822], [0.505, 9.265, 9.345], [5.182, 1.82, 7.688], [5.903, 0.295, 15.565], [0.572, 2.127, 11.137], [3.938, 2.943, 12.048], [1.046, 8.33, 8.131], [0.452, 9.882, 11.784], [8.432, 9.689, 22.453], [4.934, 0.624, 23.98], [4.912, 7.072, 20.225], [1.594, 5.302, 18.57], [3.205, 6.529, 18.558], [6.917, 2.826, 19.899], [0.405, 8.758, 18.036], [5.092, 5.907, 16.908], [8.951, 0.716, 17.523], [10.179, 5.556, 22.171], [1.427, 4.437, 22.457], [3.182, 0.301, 22.168], [3.18, 5.548, 22.162], [8.602, 2.515, 16.519], [10.182, 0.306, 22.16], [1.466, 8.722, 15.201], [5.036, 5.568, 18.843], [6.682, 7.024, 23.553], [1.43, 0.623, 23.981], [1.246, 6.819, 19.966], [5.813, 7.732, 16.21], [1.427, 3.065, 23.931], [10.043, 4.835, 17.775], [3.658, 5.372, 14.406], [4.927, 3.066, 23.935], [10.341, 5.174, 15.773], [3.179, 3.022, 21.975], [8.483, 9.192, 17.322], [4.604, 0.118, 18.361], [8.429, 5.876, 23.987], [6.885, 4.003, 18.165], [6.062, 1.034, 14.104], [1.391, 9.496, 20.301], [0.185, 0.854, 18.283], [10.18, 8.279, 21.974], [6.681, 8.278, 21.97], [6.568, 8.268, 19.792], [10.181, 7.026, 23.559], [4.931, 5.875, 23.976], [1.683, 4.072, 20.139], [10.182, 3.03, 21.973], [9.627, 0.462, 15.577], [3.182, 7.021, 23.549], [3.181, 8.274, 21.966], [10.182, 1.773, 23.555], [6.683, 0.305, 22.163], [6.682, 1.771, 23.558], [3.338, 2.861, 19.801], [6.084, 3.795, 15.467], [8.432, 0.623, 23.981], [1.431, 9.688, 22.452], [3.181, 1.771, 23.559], [2.414, 6.795, 14.75], [5.001, 4.144, 20.341], [8.43, 8.318, 23.926], [3.111, 8.027, 19.858], [4.93, 8.316, 23.924], [8.433, 3.065, 23.928], [4.93, 4.433, 22.456], [6.682, 5.552, 22.164], [8.431, 4.44, 22.458], [3.004, 9.314, 18.283], [8.407, 9.082, 20.303], [8.313, 4.38, 20.269], [1.433, 8.316, 23.925], [4.932, 9.687, 22.452], [4.885, 9.612, 20.244], [10.263, 8.204, 19.954], [1.433, 5.875, 23.982], [8.737, 4.487, 14.862], [6.676, 3.026, 21.977], [1.78, 5.6, 16.385], [5.176, 1.818, 19.344], [7.016, 6.65, 15.188], [7.093, 5.037, 14.689], [1.533, 10.348, 18.657], [3.433, 4.093, 18.199], [5.809, 8.906, 17.999], [4.056, 4.361, 15.993], [4.012, 7.945, 15.411], [6.946, 2.943, 16.735], [3.042, 2.675, 15.865], [7.949, 1.401, 19.169], [8.415, 5.314, 18.756], [0.191, 10.021, 14.35], [9.275, 2.356, 14.571], [6.57, 9.384, 15.315], [2.792, 1.147, 18.934], [9.275, 7.006, 18.622], [3.138, 9.672, 14.78], [6.944, 6.452, 18.915], [6.891, 5.12, 12.848]]}, "structure_after_r2SCAN": {"cell_angstrom": [10.5, 10.5, 29.0], "elements": "O O Si O Si Si Si O O O O Si O O O O O O O Si O Si O Si O Si Si O O Si O Si O O O O O Si O O Si O Si Si O O Si O O O O Si Si O O O Si O Si O O O O O O O O Si O Si Si O Hf O O Hf O Hf O O Hf O Hf O O O O O Hf Hf O O Hf O O O O Hf O O Hf O O O O O O O Hf Hf O O O O Hf O Hf O Hf Hf O O Hf Hf Hf O O Hf O O Hf O Hf O O O O Hf O Hf O O O O O O Al Al O O Sc O Al O O Al Sc Sc O O O Sc O O", "tags": "01110001101101101001010101101101101111000100010111111011000110001001110122111111122221211221121121211211112212212122222112221121222221112211212111111111111111111111", "positions_angstrom": [[1.367, 3.552, 9.044], [1.345, 4.704, 11.401], [6.836, 4.955, 9.55], [4.647, 4.496, 12.101], [2.68, 0.043, 7.249], [1.785, 3.06, 7.548], [7.221, 2.867, 5.933], [4.623, 9.83, 12.915], [8.811, 8.685, 10.811], [1.906, 1.447, 7.481], [6.807, 10.345, 11.625], [4.11, 8.365, 12.3], [5.672, 4.278, 8.636], [10.121, 6.944, 16.171], [5.196, 7.196, 12.575], [3.459, 10.0, 8.595], [1.974, 0.802, 14.496], [0.466, 3.497, 6.622], [2.461, 7.602, 8.574], [2.218, 2.425, 14.647], [6.526, 1.433, 5.531], [9.96, 7.964, 17.396], [8.234, 2.994, 7.285], [7.928, 10.032, 10.478], [9.153, 5.465, 6.555], [5.632, 5.752, 12.036], [10.29, 0.906, 11.58], [6.089, 9.77, 6.765], [9.021, 0.738, 10.569], [5.743, 0.536, 12.647], [8.081, 5.749, 8.873], [10.452, 8.664, 10.795], [2.878, 2.845, 13.204], [5.876, 3.805, 6.146], [4.53, 0.106, 16.261], [0.446, 7.214, 11.3], [6.071, 6.025, 10.506], [1.629, 3.334, 10.595], [10.291, 7.312, 7.868], [7.688, 7.738, 7.343], [4.943, 3.433, 7.456], [10.025, 1.135, 13.123], [8.811, 6.591, 7.676], [9.366, 3.856, 6.403], [3.839, 0.305, 6.101], [3.811, 8.48, 10.725], [5.399, 0.698, 6.498], [3.189, 2.942, 10.663], [9.397, 5.192, 11.984], [8.21, 2.903, 12.93], [2.808, 8.125, 13.172], [0.395, 5.788, 12.158], [8.124, 4.202, 12.067], [5.242, 8.067, 8.555], [7.508, 3.904, 10.591], [0.769, 3.191, 14.908], [3.756, 8.474, 9.127], [8.5, 3.417, 5.013], [6.584, 8.789, 7.933], [5.082, 1.834, 11.97], [0.853, 6.004, 13.701], [1.533, 9.385, 6.952], [3.312, 3.668, 7.246], [7.314, 9.8, 8.982], [6.624, 1.27, 16.837], [0.505, 9.265, 9.345], [5.182, 1.82, 7.688], [6.04, 0.34, 15.627], [0.736, 2.062, 11.027], [3.988, 3.026, 12.062], [1.046, 8.33, 8.131], [0.455, 9.863, 11.797], [8.741, 9.58, 22.569], [5.243, 0.516, 24.096], [5.216, 6.992, 20.316], [1.883, 5.222, 18.719], [3.481, 6.417, 18.71], [7.21, 2.733, 19.994], [0.788, 8.619, 18.142], [5.341, 5.945, 17.034], [9.236, 0.705, 17.498], [10.488, 5.448, 22.287], [1.736, 4.329, 22.573], [3.491, 0.192, 22.284], [3.489, 5.44, 22.278], [8.841, 2.611, 16.578], [10.491, 0.198, 22.276], [1.53, 8.799, 15.247], [5.361, 5.48, 18.95], [6.99, 6.916, 23.669], [1.738, 0.514, 24.097], [1.53, 6.729, 20.116], [5.915, 7.772, 16.255], [1.736, 2.956, 24.047], [10.269, 4.718, 17.964], [3.8, 5.497, 14.505], [5.235, 2.958, 24.051], [10.519, 4.964, 15.977], [3.488, 2.914, 22.091], [8.905, 9.163, 17.349], [4.886, 0.041, 18.489], [8.737, 5.768, 24.103], [7.061, 3.943, 18.296], [6.128, 1.042, 14.142], [1.674, 9.437, 20.393], [0.528, 0.729, 18.128], [10.489, 8.171, 22.09], [6.989, 8.169, 22.086], [6.864, 8.2, 19.901], [10.49, 6.918, 23.675], [5.24, 5.767, 24.092], [1.992, 3.984, 20.265], [10.491, 2.922, 22.089], [9.609, 0.509, 15.473], [3.49, 6.913, 23.666], [3.49, 8.166, 22.082], [10.491, 1.664, 23.671], [6.991, 0.197, 22.279], [6.99, 1.662, 23.674], [3.644, 2.776, 19.913], [6.29, 3.876, 15.555], [8.741, 0.515, 24.097], [1.74, 9.58, 22.568], [3.49, 1.663, 23.675], [2.439, 6.819, 14.838], [5.288, 4.056, 20.458], [8.739, 8.21, 24.042], [3.405, 7.928, 19.982], [5.239, 8.208, 24.04], [8.742, 2.956, 24.044], [5.239, 4.325, 22.572], [6.99, 5.444, 22.281], [8.74, 4.332, 22.574], [3.324, 9.211, 18.402], [8.707, 9.009, 20.415], [8.599, 4.282, 20.383], [1.742, 8.208, 24.041], [5.241, 9.579, 22.568], [5.195, 9.523, 20.359], [10.568, 8.136, 20.072], [1.742, 5.767, 24.098], [8.906, 4.582, 14.889], [6.985, 2.918, 22.093], [1.978, 5.518, 16.496], [5.465, 1.714, 19.494], [7.102, 6.741, 15.17], [7.255, 5.119, 14.73], [1.829, 10.236, 18.712], [3.72, 3.998, 18.29], [6.131, 8.861, 18.092], [4.214, 4.45, 16.072], [4.071, 7.975, 15.529], [7.156, 2.988, 16.801], [3.262, 2.746, 15.791], [8.251, 1.355, 19.168], [8.721, 5.274, 18.921], [0.314, 10.112, 14.32], [9.325, 2.405, 14.558], [6.712, 9.428, 15.404], [3.068, 1.06, 19.048], [9.586, 6.96, 18.726], [3.25, 9.695, 14.89], [7.264, 6.371, 19.076], [6.971, 5.204, 12.875]]}, "run_times": ["melt and quench of 2 cells with the learned potential PET-MAD, 64 runs (164 atoms): 2,060 to 5,225 s each on 4 vCPUs (AMD EPYC, Intel Xeon).", "r²SCAN relaxation, 128 runs (164 atoms): 98 to 963 s each on 16 vCPUs (AMD EPYC, Intel Xeon).", "HSE06 single point, 4 runs (164 atoms): 377 to 1,376 s each on 16 vCPUs (AMD EPYC, Intel Xeon)."]}